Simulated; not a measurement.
{"formula": "SnO2", "space_group": "P4_2/mnm", "property": "point defect", "of": {"defect": "Ga on Sn's site"}, "method": {"name": "r²SCAN supercell at one k-point, searched from several starting structures in PBEsol, corrected for its size, and set against HSE06's band edges, with the energies of the states that are stable or nearly so from a larger supercell of 144 atoms", "program": "VASP 6.6.1, with our DFT code for the band edges and the permittivity, and pydefect 0.10.1 for the correction", "known_error": "Twenty-four acceptors' levels were 0.26 eV from measured ones on average, and mostly too deep, and localised holes were up to 0.8 eV too deep; formation energies were 0.5 eV off for Schottky and Frenkel pairs, nearly all in halides, and a like calculation of neutral oxygen vacancies was 0.8 eV off; those tests had no larger supercell, with which 21 acceptors' error fell from 0.22 to 0.16 eV."}, "notes": ["Charges from +1 to −1 were calculated, in a supercell of 72 atoms whose images lie 9.5 Å apart. There, at one mean-value k-point, away from Γ, VASP relaxed eleven defect structures with PBEsol, and then, with r²SCAN, the best at each charge that the defect held. A relaxation stops, often at its first step in the second functional, once it is predicted to gain under 4 meV more in the first or 8 meV in the second, and that gain is counted. One that runs out of steps may have up to 50 meV left. The size correction (after Kumagai and Oba) uses a static permittivity of 9.6 to 11.9 by axis.", "O₂ is taken as no richer than at 1000 K and 1 bar, and all else is at 0 K.", "The remaining notes are on the crystal's structure and ground state.", "The gap of an oxide of Zn, Cd, In or tetravalent Sn in r²SCAN is often half the real one."], "caution": "Some of these results are doubtful; see the notes after them.", "values": {"host_band_gap_eV": 2.84, "stable_charges": [0, -1], "further_charges_may_be_stable": true, "transition_levels": [{"charges": "0/-1", "above_valence_band_eV": 0.95, "below_conduction_band_eV": 1.89, "kind": "hole localised at the defect"}], "formation_energy_with_fermi_level_at_valence_band_top_eV": {"+1": 2.13, "0": 2.1, "-1": 3.05}, "formation_energy_with_fermi_level_in_mid_gap_eV": 1.63, "growth_for_these_energies": {"favours_the_defect": "most", "chemical_potentials_from_elements_at_0_K_eV": {"Ga": -3.57, "Sn": -3.41}, "in_equilibrium_with": ["O₂ gas at 1000 K and 1 bar", "solid Ga₂O₃ from the Materials Project"]}, "unpaired_electrons": {"0": 1, "-1": 0}, "capture_of_a_carrier": {"charge_before": 0, "captures": "electron", "zero_phonon_line_eV": 1.89, "relaxation_energy_eV": 0.98, "mean_phonon_energy_meV": 55, "huang_rhys_factor": 17.9, "classical_barrier_to_nonradiative_capture_eV": 0.21, "emission_peak_if_radiative_eV": 0.91, "emission_width_at_300_K_eV": 0.61}}, "structure": {"cell": {"a": 4.76, "c": 3.201}, "sites": [["Sn", "2a", 0, 0, 0], ["O", "4f", 0.3059, 0.3059, 0]], "relaxed_in": "r²SCAN", "starting_structure": "a measured one from the Crystallography Open Database"}, "ground_state": {"method": "r²SCAN", "program": "our DFT code", "energy_above_hull_meV_per_atom": 0, "magnetic_order": "none"}, "notes_on_the_results": {"notes": ["Aligned by the mean electrostatic potential, HSE06's valence-band top lies 0.90 eV below r²SCAN's, and its conduction-band bottom 0.15 eV above r²SCAN's, whose gap is 1.80 eV with the supercell's settings. These values leave out spin–orbit coupling, which hardly changes the ground state's gap. Unless it is said below, a deep level stays put while those edges move, so its depth changes by that edge's shift.", "With r²SCAN, VASP also relaxed the states that are stable or nearly so in a larger supercell, of 144 atoms whose images lie 13.5 Å apart, and corrected them likewise. That changed their energies by −0.03 eV at +1, −0.03 eV at 0 with the hole trapped and −0.01 eV at −1. The results include those changes, while the structures, the relaxation that follows a capture and any other state's energy are the first cell's. Counting from the valence-band top, the first cell alone gave (0/−1) at 0.93 eV.", "At the level (0/−1) the hole is localised on a single O (one with 1 Ga and 2 Sn neighbours). Its energy is taken from the orbital that it empties, in the distorted cell with that orbital filled, since r²SCAN would spread it out, and moves with the valence-band top from r²SCAN to HSE06. It isn't known whether the defect can turn positive, since no starting structure put a second hole into the first one's distortion.", "At a charge of −1, it has 6 O at 2.02 Å, where Sn had 6 O at 2.06 Å. At a charge of 0 the defect has the localised hole. 78% of its orbital is on one O. The O's bond to Ga, of 2.01 Å, lengthens by 0.10 Å, and its 2 bonds to Sn, of 2.05 Å, lengthen by 0.12 Å.", "At a charge of +1 it or the atoms near it can rearrange, but the best such structure that was found misses being stable by 0.02 eV where it comes nearest: it has 6 O at 1.87 to 2.20 Å, where Sn had 6 O at 2.06 Å, and lies 0.3 Å off the site, and one O atom has moved 1.0 Å off its site.", "At a charge of 0 the defect can capture an electron from the conduction-band bottom, which frees 1.89 eV. The atoms then move, by 2.3 amu^½ Å in mass-weighted distance, and give 0.98 eV to phonons, so the emission peaks at 0.91 eV. Of that relaxation, 0.31 eV is the correction for the cell's size, mostly for the ions' polarisation beyond it. The motion and its forces are only those within the cell. By the forces that set off that motion, the phonons' mean energy is 55 meV, and so the Huang–Rhys factor is 18. That makes the band 0.54 eV wide at half its height in the cold, and 0.61 eV at 300 K. The two states' parabolas cross 0.21 eV up, which is the classical barrier to capture without light. Any error in HSE06's gap passes into these energies. Stiff modes rule the phonons' mean energy, so the Huang–Rhys factor is a lower bound. In our tests in GaN, this method's emission peaks were 0.15 to 0.9 eV too low.", "By this method a hole also traps itself in the perfect crystal, by 0.19 eV, so no more than the rest of its depth binds it to the defect.", "Only the nearest neighbours are listed, so longer bonds may be left out. HSE06 often makes so wide a gap too narrow, by a few tenths of an eV or, in the widest, by over 2 eV, so levels may lie further from one edge or both than is given, and one just inside the true gap may be missed. The edges' error also passes into the formation energies of charged states, and of those with a shallow or localised carrier."]}, "run_times": {"this_property": ["Our DFT code, r²SCAN single point (6 atoms, 175 k-points): 2 s on 4 vCPUs (AMD EPYC).", "Our DFT code, HSE06 single point (6 atoms, 175 k-points): 9 s on 16 vCPUs (AMD EPYC).", "Our DFT code, r²SCAN single point with band energies (6 atoms, 250 k-points, bands at 4 k-points): 5 s on 4 vCPUs (AMD EPYC).", "Our DFT code, r²SCAN DFPT Γ-point phonons, permittivity and Born charges with their ground state (6 atoms, 192 k-points, further k-points of its own for the field's response): 4 s on one H100 GPU.", "pydefect, finite-size charge corrections, 17 runs: 2 to 3 s each on 4 vCPUs, summing to 38 s.", "Its runs, timed or not, include those on the perfect crystal, and any on an element, but not those behind its hull of competing phases."]}}